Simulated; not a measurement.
{"formula": "MgNb2O6", "space_group": "Pbcn", "property": "relaxed structure and ground state", "method": {"name": "LDA", "program": "dft", "in_general": "The crystal is relaxed with density functional theory in a plane-wave PAW code, using LDA, the local density approximation, with spin. DFT starts from a learned potential's guess (PET-MAD or PET-OMat) where that lies near the starting structure, and from the starting structure too where the guess goes far. A few collinear magnetic orders are tried wherever a moment survives, and the relaxation keeps the starting symmetry unless such an order lowers it. All this is at 0 K, for perfectly ordered crystals, without zero-point energy, spin–orbit coupling, a Hubbard U or long-range dispersion forces.", "caveats": ["Its PAW files were made for PBE, and in tests two programs' LDA formation energies typically differed by 0.01 eV per atom, and by 0.02 in oxides."]}, "values": {"volume_Å3_per_atom": 10.95, "density_g_per_cm3": 5.16, "formation_energy_eV_per_atom": -3.069, "band_gap_eV": 3.68, "least_direct_gap_eV": 3.68, "magnetic_order": "none"}, "structure": {"cell": {"a": 14.078, "b": 5.632, "c": 4.973}, "sites": [["Mg", "4c", 0, 0.1644, 0.25], ["Nb", "8d", 0.1597, 0.3165, 0.7504], ["O", "8d", 0.0791, 0.1136, 0.5892], ["O", "8d", 0.0954, 0.3948, 0.076], ["O", "8d", 0.2439, 0.3775, 0.4226]], "relaxed_in": "LDA", "starting_structure": "a measured one from the Crystallography Open Database", "before_relaxation": {"space_group": "Pbcn", "cell": {"a": 14.188, "b": 5.7, "c": 5.033}, "sites": [["Mg", "4c", 0, 0.1688, 0.25], ["Nb", "8d", 0.1599, 0.3181, 0.7462], ["O", "8d", 0.0796, 0.1163, 0.5923], ["O", "8d", 0.0955, 0.3944, 0.0679], ["O", "8d", 0.244, 0.3778, 0.4167]]}}, "measured": ["Measured at an unlisted temperature: a = 14.188 Å, b = 5.700 Å and c = 5.033 Å (Pagola et al., Journal of Solid State Chemistry, 1997; COD 9012222). The relaxed volume is 3.1% smaller. In the measured cell, the relaxed fractional coordinates put every atom within 0.05 Å of its measured place."], "notes_on_the_results": {"notes": ["Relaxed MgNb₂O₆: space group Pbcn, 36 atoms in the primitive cell, 10.95 Å³ per atom, 5.16 g/cm³", "Neighbours: Mg has 6 O (2 at 2.04, 2 at 2.06 and 2 at 2.08 Å) [MgO₆ octahedron, angles 82 to 102°]. Nb has 6 O at 1.80 to 2.26 Å [NbO₆ octahedron, uneven bonds, angles 76 to 106°]. O1 has 1 Nb at 1.80 Å and 2 Mg at 2.04 and 2.08 Å. O2 has 2 Nb at 1.91 and 2.05 Å and 1 Mg at 2.06 Å. O3 has 3 Nb (1 at 1.94, 1 at 2.04 and 1 at 2.26 Å). The shortest Mg–Mg distance is 3.10 Å, Nb–Nb 3.23 Å and Mg–Nb 3.46 Å.", "Formation energy: −3.069 eV per atom, from hcp Mg (space group P6_3/mmc), bcc Nb (space group Im-3m) and O₂ molecules.", "Magnetism: no moments survive from a start with parallel spins.", "Band gap (LDA): 3.68 eV, direct, at Γ."]}, "run_times": {"this_calculation": ["The learned potential PET-MAD, first guess at the structure, which DFT may not use (36 atoms): 94 s on 4 vCPUs (AMD EPYC).", "LDA single point, 2 runs (36 atoms): 27 s (24 k-points, spin-polarised) and 30 s (100 k-points) on 4 vCPUs (AMD EPYC).", "LDA relaxation (36 atoms, 24 k-points, 6 steps): 7 s on 16 vCPUs (AMD EPYC).", "LDA single point with band energies (36 atoms, 24 k-points, bands at 76 k-points): 16 s on 16 vCPUs (Intel Xeon).", "LDA single point with band energies (36 atoms, 24 k-points, bands at 15 k-points): 27 s on 4 vCPUs (AMD EPYC).", "Together these used 18 vCPU-minutes."]}}